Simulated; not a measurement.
{"formula": "La3Pt2Al9", "space_group": "Immm", "property": "Bader charges", "method": {"name": "r²SCAN, with Bader's analysis of the density", "program": "our DFT code", "known_error": "In our tests on over 100 crystals, our DFT code's and VASP's mean charges of an element differed by 0.01 e in the median, and by about 0.3 e at most, in perchlorates, where our DFT code's match a calculation with all the electrons."}, "notes": ["Sites are numbered by element in the order of the structure's list, and are given only where an element's atoms differ by 0.05 e or more.", "A Bader charge is not an oxidation state: in a salt it's usually smaller, and in an alloy it also counts how the atoms share the space.", "Our own script averages the atoms' charges, and gives any maximum of the density on a bond between two like atoms of a non-metal or metalloid to those atoms.", "Electrons between the atoms, as in an electride, count as an atom's unless the density has a maximum there.", "The values leave out spin–orbit coupling."], "values": {"mean_charges_e": {"La": 1.32, "Pt": -3.66, "Al": 0.37}, "charges_of_unlike_sites_e": {"Al1": -0.02, "Al2": 0.64, "Al3": 0.21}, "mean_basin_volumes_Å3": {"La": 22.4, "Pt": 35.1, "Al": 16.5}}, "structure": {"cell": {"a": 4.389, "b": 10.274, "c": 12.673}, "sites": [["La", "2a", 0, 0, 0], ["La", "4i", 0, 0, 0.3142], ["Pt", "4h", 0, 0.2228, 0.5], ["Al", "2d", 0.5, 0, 0.5], ["Al", "8l", 0, 0.2803, 0.1195], ["Al", "8l", 0, 0.3628, 0.3354]], "relaxed_in": "r²SCAN", "starting_structure": "a calculated one from the Alexandria database"}, "ground_state": {"method": "r²SCAN", "program": "our DFT code", "energy_above_hull_meV_per_atom": 70, "magnetic_order": "none"}, "run_times": {"this_property": ["Our DFT code, r²SCAN single point with Bader charges (14 atoms, 324 k-points): 13 s on 16 vCPUs (Intel Xeon)."]}}